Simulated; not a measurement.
{"formula": "Sc2AuSi", "space_group": "Amm2", "property": "orbital make-up of the electronic states", "method": {"name": "r²SCAN, with Löwdin's projections of the states", "program": "our DFT code", "known_error": "In our tests on 61 crystals, our DFT code and VASP agreed within 0.05 eV on a centre and 1 point on a share nine times in ten, but another choice of orbitals often changes a share by 10 to 60% of itself, and typically moves a centre by 0.1 eV, or by 0.3 for an early metal's d and 0.7 for a metal's p."}, "notes": ["Our DFT code projects the states on free atoms' orbitals, made orthogonal by Löwdin's method, and our own script averages over energy, so counts and shares are approximate.", "A shell's centre is the mean energy of the middle 80% of its filled states, over all its element's atoms, and its marks are the means around their 10% and 90% points. Its count includes its share of the bonds, so a formally empty shell has one too.", "Energies are from the Fermi level, and states are counted down to −12 eV, or −17 for Sc 3d and Si 3p. A shell may have gaps between its marks, so its centre is a mean and needn't be a level. Weight in a distant band can pull a mark far out, and the centre too.", "Densities of states are of both spins, and are converged to about 5%, except beside narrow peaks and in dips. Those at the Fermi level are averaged over about 0.1 eV, so beside a steep edge they take in its tail.", "The rest of the states lies in shells that aren't named, such as most elements' outer s, or in no orbital, as between the atoms. Most metals' empty p shells aren't projected on, so their neighbours' counts and shares take in part of that weight.", "The d shell of Sc is wide enough to take in part of the neighbours' states, so its weight in the filled states and at the Fermi level can be too high.", "These states are calculated without spin–orbit coupling, which would split Au 5d."], "structure": {"cell": {"a": 4.029, "b": 3.818, "c": 10.185}, "sites": [["Sc", "2a", 0, 0, 0], ["Sc", "2b", 0.5, 0, 0.2834], ["Au", "2a", 0, 0, 0.7234], ["Si", "2b", 0.5, 0, 0.559]], "relaxed_in": "r²SCAN", "starting_structure": "a calculated one from the Alexandria database"}, "values": {"filled_shells": {"Sc 3d": {"electrons_per_atom": 1.8, "centre_eV": -2.13, "lower_mark_eV": -6.1, "upper_mark_eV": -0.4}, "Au 5d": {"electrons_per_atom": 9.5, "centre_eV": -5.59, "lower_mark_eV": -6.1, "upper_mark_eV": -4.5}, "Si 3p": {"electrons_per_atom": 3.5, "centre_eV": -2.61, "lower_mark_eV": -6.0, "upper_mark_eV": -0.8}}, "states_at_the_fermi_level_per_eV_per_atom": 0.32, "mean_states_per_eV_per_atom_in_ranges_from_the_fermi_level": {"−1.5 to 0 eV": 0.62, "−0.3 to 0 eV": 0.34, "0 to 0.3 eV": 0.57, "0 to 1.5 eV": 0.78}, "shares_at_the_fermi_level_percent": {"Sc 3d": 69, "Si 3p": 6, "Au 5d": 3, "the rest": 21}, "states_at_the_fermi_level_per_eV_per_atom_of_its_element": {"Sc 3d": 0.44, "Au 5d": 0.044, "Si 3p": 0.081}}, "ground_state": {"method": "r²SCAN", "program": "our DFT code", "energy_above_hull_meV_per_atom": 28, "magnetic_order": "none"}, "notes_on_the_results": {"notes": ["Within 1.5 eV of the Fermi level the density of states, per eV and atom and averaged over about 0.1 eV, is highest (1.16) at +0.45 eV. Within 1.5 eV of the Fermi level it is lowest (0.32) at −0.05 eV."]}, "run_times": {"this_property": ["Our DFT code, r²SCAN single point with density of states (4 atoms, 900 k-points, 5,184-point k-mesh for the density of states): 19 s on 16 vCPUs (AMD EPYC)."]}}